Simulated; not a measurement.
{"formula": "Ba2Pt4InAs3", "space_group": "P-4m2", "property": "relaxed structure and formation energy", "method": {"name": "r²SCAN", "program": "our DFT code", "known_error": "On compounds other than oxides and halides in our tests, it missed measured formation enthalpies by 0.06 eV per atom and volumes by 1.6% on average. Its competing phases and elements may have used any of our builds. Put on one zero, their energies agreed within 0.13 meV per atom in nine of ten, but about one magnetic run in fifty ended in another state."}, "notes": ["A learned potential took the relaxation's first steps, and DFT finished it. No distortion of lower symmetry was looked for, except any that an order of spins or orbitals brings, so the crystal may be unstable against one.", "The values with spin–orbit coupling rest on a further run, with no atom moved. All the others leave it out. In our tests on six compounds, our DFT code and VASP differed by 0.01 eV per atom on average in the coupling's effect on the formation energy.", "The hull is built from a list of measured and predicted phases of these elements, in the same method. Most of those were relaxed by a learned potential and then loosely by DFT, which in a few left the potential's cell as it was.", "In our tests the cohesive energies of 22 transition metals missed by 0.4 eV per atom on average, and a compound carries its elements' errors in proportion.", "The states at the Fermi level are averaged over about 0.1 eV.", "A label such as Pt1 counts that element's sites, in the structure's order.", "Our list of phases has no other structure of this formula, so none was compared."], "structure": {"cell": {"a": 4.582, "c": 10.368}, "sites": [["Ba", "2g", 0, 0.5, 0.2437], ["Pt", "1a", 0, 0, 0], ["Pt", "1b", 0.5, 0.5, 0], ["Pt", "2g", 0, 0.5, 0.634], ["In", "1c", 0.5, 0.5, 0.5], ["As", "1d", 0, 0, 0.5], ["As", "2g", 0, 0.5, 0.8817]], "relaxed_in": "r²SCAN", "before_relaxation": {"source": "a calculated one from the Alexandria database", "space_group": "P-4m2", "cell": {"a": 4.608, "c": 10.51}, "sites": [["Ba", "2g", 0, 0.5, 0.2432], ["Pt", "1a", 0, 0, 0], ["Pt", "1b", 0.5, 0.5, 0], ["Pt", "2g", 0, 0.5, 0.6355], ["In", "1c", 0.5, 0.5, 0.5], ["As", "1d", 0, 0, 0.5], ["As", "2g", 0, 0.5, 0.8807]]}}, "values": {"formation_energy_eV_per_atom": -0.801, "energy_above_hull_meV_per_atom": 136, "cohesive_energy_eV_per_atom": 4.58, "band_gap_eV": 0.0, "states_at_fermi_level_per_eV_per_atom": 0.58, "unenhanced_sommerfeld_coefficient_mJ_per_K2_per_mol_of_atoms": 1.37, "density_g_per_cm3": 10.64, "volume_Å3_per_atom": 21.77, "magnetic_order": "none", "formation_energy_with_spin_orbit_eV_per_atom": -0.775, "band_gap_with_spin_orbit_eV": 0.0, "states_at_fermi_level_with_spin_orbit_per_eV_per_atom": 0.56, "dimensions_of_bonding": 3, "is_polar": false, "nearest_neighbours_Å": {"Pt–As": 2.57, "Pt–In": 2.68, "Ba–Pt": 3.41}, "neighbours": {"Ba": "8 Pt (4 at 3.41 and 4 at 3.48 Å), 6 As (4 at 3.49 and 2 at 3.51 Å) and 2 In at 3.51 Å [1 more As at 3.75 Å]", "Pt1 and Pt2": "4 As at 2.60 Å, 4 Pt at 3.24 Å and 4 Ba at 3.41 Å [PtAs₄ tetrahedron, angles 103 to 124°]", "Pt3": "3 As (1 at 2.57 and 2 at 2.68 Å), 2 In at 2.68 Å and 4 Ba at 3.48 Å", "In": "4 Pt at 2.68 Å, 4 As at 3.24 Å and 4 Ba at 3.51 Å", "As1": "4 Pt at 2.68 Å, 4 In at 3.24 Å and 4 Ba at 3.51 Å", "As2": "5 Pt (1 at 2.57 and 4 at 2.60 Å) and 4 Ba at 3.49 Å"}, "lowest_mixture_of_other_formulas": [{"formula": "BaPtAs", "space_group": "P2_13", "share_of_atoms": 0.54, "formation_energy_eV_per_atom": -1.157, "structure_is_from": "the Materials Project"}, {"formula": "BaPt4As6", "space_group": "C2/c", "share_of_atoms": 0.22, "formation_energy_eV_per_atom": -0.776, "structure_is_from": "the Materials Project"}, {"formula": "Pt3In2", "space_group": "P6_3/mmc", "share_of_atoms": 0.2, "formation_energy_eV_per_atom": -0.583, "structure_is_from": "the Materials Project"}, {"formula": "PtIn", "space_group": "P6_3/mmc", "share_of_atoms": 0.04, "formation_energy_eV_per_atom": -0.626, "structure_is_from": "OQMD"}], "energy_above_that_mixture_meV_per_atom": 136}, "notes_on_the_results": {"notes": ["Through its 6 As, Ba shares faces with 2 Ba, edges with 2 Ba, 9 Pt and 2 In, and corners with 8 Ba (Ba–As–Ba 125 to 136°), 10 Pt and 4 In. Through their 4 As, Pt1 and Pt2 each share edges with 4 Ba and 4 Pt, and corners with 8 Ba and 8 Pt (Pt–As–Pt 118 to 124°). Through its 3 As, Pt3 shares edges with 5 Ba and 2 In, and corners with 2 Ba, 10 Pt (Pt–As–Pt 106 to 118°) and 4 In. Through its 4 As, In shares edges with 4 Ba, 4 Pt and 4 In, and corners with 8 Ba, 8 Pt and 4 In (In–As–In 180°).", "The formation energy is relative to bcc Ba, fcc Pt, tetragonal In and black As (not its usual form).", "No lower state came from starting with parallel or opposed spins."]}, "run_times": {"relaxation_and_ground_state": ["The learned potential PET-MAD, first guess at the structure, which DFT may not use (10 atoms): 10 s on 4 vCPUs (Intel Xeon).", "Our DFT code, r²SCAN single point, 8 runs: from 14 s (10 atoms, 144 k-points, light settings) to 52 s (20 atoms, 72 k-points, spin-polarised, light settings) on 4 vCPUs (Intel Xeon), summing to 3.6 min.", "Our DFT code, r²SCAN single point, 2 runs (20 atoms, 72 k-points, spin-polarised, light settings): 27 to 59 s each on 16 vCPUs (Intel Xeon).", "Our DFT code, r²SCAN relaxation (10 atoms, 192 k-points, 6 steps): 9 s on 16 vCPUs (AMD EPYC).", "Our DFT code, r²SCAN single point with band energies (10 atoms, 196 k-points, bands at 121 k-points): 15 s on 16 vCPUs (AMD EPYC).", "Our DFT code, r²SCAN single point with density of states (10 atoms, 147 k-points, 1,176-point k-mesh for the density of states): 20 s on 16 vCPUs (Intel Xeon).", "Our DFT code, r²SCAN+SOC single point with density of states (10 atoms, 147 k-points, 1,176-point k-mesh for the density of states): 53 s on 16 vCPUs (Intel Xeon).", "Together these used 64 vCPU-minutes."]}}